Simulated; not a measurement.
{"formula": "V6CoRh5", "space_group": "Immm", "property": "plasma frequency and Fermi velocity", "method": {"name": "r²SCAN", "program": "The DFT code and BoltzTraP2 26.3.1", "known_error": "In our tests on 28 metals, its plasma frequencies missed the measured ones by 13% in the median and were mostly too high, most of all in the magnets Fe and FeSn, at 1.7 and 2.6 times the measured."}, "notes": ["BoltzTraP2 interpolated the bands from 12423 irreducible k-points. The sums over the Fermi surface are at 300 K, without spin–orbit coupling. The plasma frequency is Drude's, unscreened. All electrons are taken to have one mean free path λ, which isn't calculated. Correlations that make electrons heavier are left out.", "These are the figures of the magnetic order that is given, and can change much with that order.", "The remaining notes are on the crystal's structure and ground state.", "r²SCAN puts the magnetic metals Cr, Fe and Co too low in energy beside many of their compounds, so one that has been made can seem unstable, most of all where that element is among its competing phases.", "r²SCAN can give a metal moments that are too large, or that the real one lacks, and can choose the wrong order."], "caution": "The crystal's structure or ground state is in some doubt; see the notes after the results.", "structure": {"cell": {"a": 3.845, "b": 7.173, "c": 11.522}, "sites": [["V", "4g", 0, 0.2422, 0], ["V", "8l", 0, 0.2537, 0.3359], ["Co", "2b", 0, 0.5, 0.5], ["Rh", "2c", 0.5, 0.5, 0], ["Rh", "4i", 0, 0, 0.1643], ["Rh", "4j", 0.5, 0, 0.3323]], "relaxed_in": "r²SCAN", "starting_structure": "a calculated one from the Alexandria database"}, "values": {"plasma_frequency_eV": 4.55, "rms_fermi_velocity_1e5_m_per_s": 3.28, "resistivity_times_mean_free_path_1e-16_ohm_m2": 8.78, "lowest_plasma_frequency_eV": 4.14, "highest_plasma_frequency_eV": 5.04, "resistivity_times_mean_free_path_along_best_axis_1e-16_ohm_m2": 6.82, "resistivity_times_mean_free_path_along_worst_axis_1e-16_ohm_m2": 10.6, "spin_polarisation_of_current_percent": -5}, "ground_state": {"method": "r²SCAN", "program": "dft", "energy_above_hull_meV_per_atom": 54, "magnetic_order": "ferrimagnetic", "kind_of_order_is_decided_in_this_method": false}, "notes_on_the_results": {"notes": ["The plasma frequency is 5.04 eV along a, 4.40 along c and 4.14 along b, with a root mean square of 4.55.", "The resistivity times λ is 6.82 × 10⁻¹⁶ Ω m² along a, 9.96 along c and 10.6 along b, with a harmonic mean of 8.78.", "The mean plasma frequency is 3.14 eV for the majority spin and 3.29 eV for the minority spin, which add in squares. In these sums the two spins have 0.55 and 0.42 states per eV and atom, with root-mean-square velocities of 3.00 and 3.62 × 10⁵ m/s. With one relaxation time, the current's spin polarisation is 5%, in favour of the minority spin.", "The remaining notes are on the crystal's structure and ground state.", "The magnetic order is undecided, since the lowest states are too close to rank with confidence."]}, "run_times": {"this_property": ["r²SCAN single point with band energies, 51 runs (12 atoms, 720 k-points, spin-polarised): from 32 s (bands at 444 k-points) to 87 s (bands at 443 k-points) on 16 vCPUs, summing to 38 min.", "BoltzTraP2, band interpolation and Boltzmann transport, 4 runs (12 atoms, 23 bands): from 6 s (98 irreducible k-points) to 19 s (1,513 irreducible k-points) on 4 vCPUs, summing to 42 s.", "BoltzTraP2, band interpolation and Boltzmann transport, 2 runs (12 atoms, 23 bands): 66 s (4,246 irreducible k-points) and 8.9 min (12,423 irreducible k-points) on 32 vCPUs (AMD EPYC).", "Together these used 16 vCPU-hours."]}}